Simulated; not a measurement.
{"formula": "Au2InGa2", "space_group": "P2_1/m", "property": "optical response and colour of a metal", "method": {"name": "r²SCAN", "program": "dft", "known_error": "In our tests on 21 metals, its reflectance near 633 nm missed the measured one by 4 percentage points in the median, but by 19 to 28 in copper, TiN and AuAl₂, and in an earlier test by 38 in VN."}, "notes": ["The spectrum is that of independent particles, without local fields or spin–orbit coupling. The free electrons' damping isn't calculated, but taken as 0.1 eV. The transitions between bands are smeared by 0.1 eV, and their lifetimes, which would smooth peaks and dips, are left out.", "A reflectance is a flat surface's at normal incidence, and the colour is that of its mirror reflection in daylight. They and ε are means over polarisations. The film is free-standing and has that mean ε, and the sunlight is AM1.5G. The sphere is far smaller than the wavelength, and a value for a range is a mean over photon energy.", "r²SCAN puts the filled d bands of Au too high, so any transitions from them begin too low, in a true metal by some tenths of an eV.", "The lowest plasmon is taken as the first energy at which ε₁ rises through zero with an ε₂ under 2, or under 5 if that zero is sharp. The strongest peak of energy loss can lie far higher. Over 8 eV ε₁ often grazes zero, so the plasmon can be many eV wide, and another zero could have counted. Its energy hasn't been tested against measurement."], "caution": "The crystal's structure or ground state is in some doubt; see the notes after the results.", "values": {"unscreened_plasma_energy_of_free_electrons_eV": 5.84, "least_unscreened_plasma_energy_over_polarisations_eV": 4.93, "polarisation_of_plasmon_and_onset": "in the direction in which the crystal conducts best", "lowest_plasmon_eV": 12.49, "interband_onset_eV": null, "reflectance_percent": {"450 nm": 74, "550 nm": 74, "633 nm": 74, "650 nm": 73}, "permittivity_at_633_nm": {"ε1": -19, "ε2": 27}, "interband_ε2": {"0.5 eV": 121, "0.75 eV": 70, "1 eV": 53, "1.25 eV": 42, "1.5 eV": 36, "2 eV": 26, "3 eV": 9.5, "5 eV": 3.8}, "plasmonic_quality_−ε1/ε2_at_633_nm": 0.72, "colour_CIELAB": {"L*": 89, "a*": -1, "b*": 0, "C*": 1}, "sunlight_absorbed_by_an_opaque_piece_percent": 24, "daylight_through_a_10_nm_film_percent": 16, "width_of_hyperbolic_range_eV": 0.0, "absorption_of_a_small_sphere_in_water_um2_per_um3": {"400 to 700 nm": 11, "700 to 1350 nm": 2.8}, "mean_interband_ε2_from_800_to_2500_nm": 59}, "structure": {"cell": {"a": 5.139, "b": 4.393, "c": 8.918, "beta": 92.5}, "sites": [["Au", "2e", 0.1738, 0.25, 0.0389], ["Au", "2e", 0.2763, 0.25, 0.6385], ["In", "2e", 0.669, 0.25, 0.1676], ["Ga", "2e", 0.7841, 0.25, 0.5117], ["Ga", "2e", 0.7682, 0.25, 0.8018]], "relaxed_in": "r²SCAN", "starting_structure": "a calculated one from the Alexandria database"}, "ground_state": {"method": "r²SCAN", "program": "dft", "energy_above_hull_meV_per_atom": 91, "magnetic_order": "none"}, "notes_on_the_results": {"notes": ["The free electrons' plasma energy is 5.84 eV (6.7 along b, 5.8 at 28° from a and 4.9 at 25° from c). The plasmon is given for light polarised in the direction in which the crystal conducts best. With the transitions between bands, the lowest plasmon lies at 12.49 eV, where that polarisation's ε₁ rises through zero and ε₂, with the free electrons' part, is 1.0.", "For light polarised in the direction in which the crystal conducts best, the ε₂ of the transitions between bands is already over 1 at 0.3 eV, the lowest energy that is looked at, so no onset is given. A clear window, in which it stays under 1 just above the plasmon, is looked for only where the plasmon lies under 5 eV.", "At 633 nm, depending on the polarisation, the reflectance runs from 71 to 76%, a contrast of 5 points.", "The absorption of a small sphere of it in water has no strong, clear peak between 0.5 and 5 eV, but rises to 141 μm² per μm³ by 5 eV. The sphere's plasmon needs ε₁ near −3.5 and a small ε₂.", "The remaining notes are on the crystal's structure and ground state.", "The crystal lies 91 meV per atom above another structure of this formula, one from the Materials Project in space group P6_3/mmc."]}, "run_times": {"this_property": ["r²SCAN single point with independent-particle optics (10 atoms, 320 k-points, 160-point k-mesh for the optics, 136 bands, k·p interpolation between the k-points): 58 s on 16 vCPUs (Intel Xeon)."]}}